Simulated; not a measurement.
{"formula": "Cu", "space_group": "Fm-3m", "property": "barrier to an atom's migration", "of": {"atom": "Cu", "mechanism": "vacancy", "path": "the easiest"}, "method": {"name": "r²SCAN in a supercell, on paths from nudged elastic bands in the learned potential PET-MAD", "program": "The DFT code, with UPET 0.3.1 and ASE 3.30 for the paths", "known_error": "For vacancies in eight pure metals in our tests, plain r²SCAN missed measured barriers by 0.12 eV on average."}, "notes": ["The barrier is the least energy, above the lowest form of one isolated vacancy, at which the hops that were found join into an endless path. The energy to make the vacancy, its binding to other defects, and zero-point motion are left out.", "The supercell has 64 atoms and repeats every 10.1 Å, with the crystal's lattice held. The vacancy is neutral, since the crystal is a metal.", "The potential's own values, the neighbours at the saddle and the size corrections come from structures that the learned potential PET-MAD relaxed and DFT didn't. The potential was trained on r²SCAN.", "Each energy has its own size correction, for the strain between the defect and its periodic copies, which the potential finds in a cell of 256 atoms.", "Fixed settings of the search for hops, unless a run says otherwise: BFGS relaxes the defect's forms to 0.015 eV/Å or for 150 steps, whichever comes first. A band starts with 5 to 9 images between its ends, and has springs of 1 eV/Å² and the improved tangent. FIRE moves it to 0.3 eV/Å or for 25 steps, and then, with its top image climbing and looser limits for the others, to 0.04 eV/Å or for 80 steps. A band that passes a resting place is split there. A top image that hasn't settled is then moved on its own, by BFGS. A hop is given up if its ends relax to other places, if over 0.12 eV/Å is left on its top image, or if an atom jumps over 2.2 Å between images. In a larger cell BFGS relaxes each form and saddle to 0.01 eV/Å or for 110 steps, with a saddle kept from moving along its band. Any band still running 120 minutes into the search is stopped, and so is any relaxation at 180 minutes.", "Fixed settings of DFT's correction of a hop: it takes up to 10 quasi-Newton steps, which start from the potential's force constants and move no atom over 0.2 Å. They end once the next is predicted to change the energy by under 0.02 eV, or 0.06 after the last that is allowed, and that change is added. A saddle whose first forces reach 0.15 eV/Å (rms) is also tested by a step off it."], "caution": "Some of these results are doubtful; see the notes after them.", "values": {"barrier_eV": 0.8, "path_crosses_the_crystal": "in all three directions", "hops_calculated_in_DFT": [{"between": "two Cu sites", "length_Å": 2.53, "direction": "along ⟨110⟩", "saddle_above_the_lowest_form_eV": 0.8}], "neighbours_of_the_moving_atom": {"at_the_limiting_saddle": "8 Cu at 2.35 to 2.72 Å", "nearest_other_atom_there": "Cu at 3.29 Å", "nearest_Cu_there_had_they_not_moved": "2.19 to 2.83 Å", "nearest_Cu_when_it_is_on_its_lattice_site": "12 at 2.53 Å"}, "size_correction_in_the_barrier_eV": 0.03, "by_the_learned_potential_alone": {"barrier_eV": 0.75, "energies_along_the_limiting_hop_without_size_correction_eV": [0.0, 0.2, 0.56, 0.72, 0.58, 0.22, 0.0], "limiting_hop_bows_by_Å": 0.0}}, "structure": {"cell": {"a": 3.577}, "sites": [["Cu", "4a", 0, 0, 0]], "relaxed_in": "r²SCAN", "starting_structure": "a measured one from the Crystallography Open Database"}, "ground_state": {"method": "r²SCAN", "program": "dft", "energy_above_hull_meV_per_atom": 0, "magnetic_order": "none"}, "notes_on_the_results": {"notes": ["For the vacancy and the saddle, DFT's energy is that of a structure which the potential relaxed and DFT didn't, since DFT's forces on it were already small.", "On the potential's vacancy and saddle, r²SCAN found forces of 0.02 eV/Å (rms), so small that the energy to be gained by relaxing was only estimated.", "In the supercell the potential has 0.72 eV for the saddle that limits its own easiest path, and on the same structures, with no atom moved, a second potential, PET-OMat, has 0.76 eV.", "The search follows a limited number of forms and hops, and can miss a lower path. Of 2 candidate hops, 1 was followed to a saddle.", "The remaining notes are on the crystal's structure and ground state.", "Learned potentials relaxed some other structures of this formula and put them higher, and DFT didn't calculate them, so one may still be lower."]}, "run_times": {"this_property": ["The learned potential PET-MAD, relaxations and nudged elastic bands for a vacancy's hops (63 atoms, at least 1 path, minima and saddles relaxed again with 255 atoms): 68 s on 16 vCPUs (AMD EPYC).", "The learned potential PET-MAD, finite-difference Hessian to precondition DFT's steps, 2 runs (63 atoms): 75 to 77 s each on 4 vCPUs (AMD EPYC).", "r²SCAN single point, 2 runs (63 atoms, 4×4×4 k-mesh): 62 s to 4.5 min each on 16 vCPUs (Intel Xeon).", "Together these used 2.0 vCPU-hours."]}}